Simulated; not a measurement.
{"formula": "Zr2Pt2GaSb", "space_group": "I-42d", "property": "self-trapping of a carrier as a small polaron", "of": {"carrier": "electron"}, "method": {"name": "r²SCAN supercell at one k-point, searched from several distortions in PBEsol, with the carrier's self-interaction avoided by taking its energy from an orbital of the distorted, neutral cell and its forces from a run with a twentieth of it", "program": "VASP 6.6.1, with our DFT code for the permittivities", "known_error": "In 34 cases in oxides and halides, of which only three were free holes, it agreed with measurement on whether a carrier traps itself."}, "notes": ["A starting distortion around a single atom was calculated for Zr and Pt, and for no other element.", "The values leave out spin–orbit coupling.", "The remaining notes are on the crystal's structure and ground state.", "In an intermetallic compound, boride, carbide or silicide of a transition metal, the gap in r²SCAN can be too wide as well as too narrow.", "With spin–orbit coupling a gap in r²SCAN is usually too narrow, so it needn't be nearer the real one than the gap without."], "values": {"trapping_energy_eV": 0.0}, "structure": {"cell": {"a": 6.292, "c": 12.567}, "sites": [["Zr", "8c", 0, 0, 0.2446], ["Pt", "8d", 0.2443, 0.25, 0.125], ["Ga", "4a", 0, 0, 0], ["Sb", "4b", 0, 0, 0.5]], "relaxed_in": "r²SCAN", "starting_structure": "a calculated one from the Open Quantum Materials Database"}, "ground_state": {"method": "r²SCAN", "program": "our DFT code", "energy_above_hull_meV_per_atom": 0, "magnetic_order": "none"}, "notes_on_the_results": {"notes": ["The supercell has 60 atoms, and its images lie 11.8 Å apart. In that cell, at one mean-value k-point, away from Γ, VASP relaxed two starting distortions with PBEsol, in which none bound the electron, and then the likeliest of them with r²SCAN. In r²SCAN, at that k-point, the undistorted cell's lowest empty orbital is 53% on Pt, 36% on Zr and 8% on Ga, counting only what lies within spheres about the atoms, which would miss much of it if it is s-like.", "No self-trapped electron was found. From the likeliest starting structure it spread too far to count as localised in both functionals, even when the forces that it exerts on the atoms were artificially increased. So the trapping energy is given as 0. A large polaron, wider than the cell, isn't ruled out."]}, "run_times": {"this_property": ["Our DFT code, r²SCAN single point (12 atoms, 36 k-points): 10 s on 4 vCPUs (AMD EPYC).", "Our DFT code, r²SCAN DFPT Γ-point phonons, permittivity and Born charges with their ground state (12 atoms, 5×5×5 k-mesh, further k-points of its own for the field's response): 69 s on 16 vCPUs (AMD EPYC)."]}}